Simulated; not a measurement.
{"formula": "CuBSe2", "space_group": "I-42d", "property": "vacancy", "of": {"defect": "B vacancy", "charge": 0}, "method": {"name": "r²SCAN supercell, relaxed in a fixed cell", "program": "dft", "known_error": "In 25 pure metals the vacancy's energy was 0.3 eV from the measured one on average and up to 1.1 eV off, and five vacancies other than O's in compounds with a gap were 0.2 to 1.1 eV too low; no alloy or metallic compound was checked, and of magnetic compounds only two oxides, whose O vacancies were 0.3 and 0.9 eV too high."}, "notes": ["It is in a supercell of 64 atoms that repeats every 10.6 Å.", "In the compound the chemical potential of B is at most its element's, and wherever it is lower, the vacancy costs less by as much.", "This functional tends to spread holes that may really be localised, with a distortion and a deep level, and no starting structure was made to localise a single one.", "Only the neutral defect was calculated, though in a crystal with a gap a charged one may cost less.", "The remaining notes are on the crystal's structure and ground state.", "r²SCAN puts Cu's and Ag's filled d levels too high, so such a compound's gap is typically 0.6 to 1.1 eV too narrow, and can close."], "caution": "Some of these results are doubtful; see the notes after them.", "values": {"formation_energy_with_its_atom_put_in_its_element_eV": 0.69, "the_same_with_no_atom_moved_eV": 1.2, "element_as": "α-rhombohedral B (space group R-3m)", "change_of_net_moment_muB": null}, "structure": {"cell": {"a": 5.287, "c": 9.67}, "sites": [["Cu", "4a", 0, 0, 0], ["B", "4b", 0, 0, 0.5], ["Se", "8d", 0.2963, 0.25, 0.125]], "relaxed_in": "r²SCAN", "starting_structure": "a calculated one from the Materials Project"}, "ground_state": {"method": "r²SCAN", "program": "dft", "energy_above_hull_meV_per_atom": 42, "magnetic_order": "none"}, "notes_on_the_results": {"notes": ["Relaxing moves the nearest atoms: 4 Se by 0.01 Å outwards.", "It has no moment in this cell, where both spins share an odd number of electrons equally, though a lone vacancy would have at least one unpaired. The crystal's gap in r²SCAN is 1.71 eV, and the vacancy leaves 3.0 holes in the valence band or near it. Electrons or holes crowd the band of so small a cell, and an estimate of that, 0.12 eV, has been taken off the energy. Even so, the vacancy's energy can lie 0.5 eV from a lone one's.", "A learned potential (PET-OMat) gave DFT its first guess, and found no other low minimum by pushing the atoms around this vacancy. Two further starting structures for DFT had a new bond between two of the vacancy's anions. Those gave no clearly lower form."]}, "run_times": {"this_property": ["The learned potential PET-OMat, relaxations of a supercell with a vacancy (63 atoms, 1 defect position): 41 s on 16 vCPUs (AMD EPYC).", "r²SCAN relaxation in a fixed cell, 4 runs (9 k-points): from 22 s (64 atoms, 4 steps) to 90 s (63 atoms, 6 steps) on 16 vCPUs (AMD EPYC), summing to 3.8 min.", "r²SCAN single point, 7 runs (63 atoms): from 24 s (16 k-points) to 1.7 min (9 k-points, spin-polarised) on 16 vCPUs (AMD EPYC), summing to 7.7 min.", "r²SCAN single point, 3 runs: from 9 s (8 atoms, 72 k-points) to 64 s (63 atoms, 9 k-points) on 4 vCPUs (AMD EPYC), summing to 83 s.", "Together these used 3.3 vCPU-hours.", "Its runs, timed or not, include those on the perfect crystal, but not any shared ones behind its element's energy."]}}